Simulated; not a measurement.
{"formula": "Ba2MgAg3", "space_group": "Fmmm", "property": "Bader charges", "method": {"name": "r²SCAN, with Bader's analysis of the density", "program": "our DFT code", "known_error": "In our tests on over 100 crystals, our DFT code's and VASP's mean charges of an element differed by 0.01 e in the median, and by about 0.3 e at most, in perchlorates, where our DFT code's match a calculation with all the electrons."}, "notes": ["A Bader charge is not an oxidation state: in a salt it's usually smaller, and in an alloy it also counts how the atoms share the space.", "Our own script averages the atoms' charges, and gives any maximum of the density on a bond between two like atoms of a non-metal or metalloid to those atoms.", "Electrons between the atoms, as in an electride, count as an atom's unless the density has a maximum there."], "structure": {"cell": {"a": 9.1, "b": 9.81, "c": 16.856}, "sites": [["Ba", "8f", 0.25, 0.25, 0.25], ["Ba", "8g", 0.2424, 0, 0], ["Mg", "8i", 0, 0, 0.3338], ["Ag", "8i", 0, 0, 0.1677], ["Ag", "16m", 0, 0.2469, 0.416]], "relaxed_in": "r²SCAN", "starting_structure": "a calculated one from the Alexandria database"}, "values": {"mean_charges_e": {"Ba": 1.2, "Mg": 0.83, "Ag": -1.07}, "mean_basin_volumes_Å3": {"Ba": 30.9, "Mg": 17.4, "Ag": 36.3}}, "ground_state": {"method": "r²SCAN", "program": "our DFT code", "energy_above_hull_meV_per_atom": 51, "magnetic_order": "none"}, "run_times": {"this_property": ["Our DFT code, r²SCAN single point with Bader charges (12 atoms, 243 k-points): 14 s on 16 vCPUs (AMD EPYC)."]}}